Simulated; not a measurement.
{"material": "RbC8", "space_group": "Fddd (70)", "method": "Plane-wave PAW DFT in our DFT code, on a perfect, fully ordered crystal, which may really be disordered, or stable only at another pressure or temperature. The main method, r²SCAN, relaxed it at 0 K within its space group, and searched its primitive cell for a lower electronic or magnetic state. Its Fermi surface is in r²SCAN, PBEsol, LAK (the meta-GGA of Lebeda, Aschebrock and Kümmel), HSE06 and r²SCAN with spin–orbit coupling, all from that structure and any moments, with no further search. Spin–orbit coupling is left out unless it's named. The interpolated bands were cut into sheets at a row of energies, for a thermal mean at 295 K, and Chambers's formula was summed over the electrons' semiclassical orbits on them, without magnetic breakdown. Except in any section on phonons, the scattering isn't calculated. Every state is assumed to have either the same mean free path λ or the same relaxation time, whose size then cancels from the weak-field Hall coefficient. In r²SCAN with spin–orbit coupling the sheets are the program's coarser ones, since the run with the usual ones failed. The Hall tensors for assumed scattering in r²SCAN, PBEsol, LAK, HSE06 and r²SCAN with spin–orbit coupling, at 295 and 0 K, and any bands' parts of them, come instead from further runs, in which our own code summed the weak-field limit of Chambers's formula over the sheets' triangles, with no orbits. Those sheets were cut at the usual accuracy.", "definitions": "The Hall tensor R is that of E = (R B) × J, and is negative for electrons. Its mean is a third of its trace. The Hall density is 1/|eR|, from that mean, and counts the carriers only for a single round pocket. ρλ is the resistivity times an equal path, and its mean is that of the mean conductivity. The Hall mobility is the size of the mean R over the mean resistivity, so in an anisotropic metal it mixes directions. It's left out where the anisotropy is extreme, or puts it above the mobility for every choice of axes. The ballistic conductance is per area of the named plane. x lies along a, y in the plane of a and b, and z at right angles to both.", "tests": "Our tests, as shares of a Hall tensor's largest component (or of 0.5e-10 m³/C, if that is more), for assumed scattering: in the main method, finer meshes and sheets moved about 4,000 metals' tensors at 0 K by a median 0.3%, about one in 100 by over 10%, and the worst by 56%. Our own sum over the triangles stands in for the orbits where the usual sheets failed, where ρλ differs over tenfold between directions, or where the tensors at 0 and 295 K lie very far apart. In PBEsol, VASP with BoltzTraP2 repeated 131 cells of up to 8 atoms within a median 2.5% for equal paths and 5% for equal times, though a tenth were over about 20% off, and the worst 73%. The finer settings moved the mean transverse magnetoresistance at 100 T nm by a median 0.3% of itself and up to 20%, where it's over 0.001%. HSE06's k-mesh is twice as coarse as the others', and neither it nor the phonons' meshes were tested.", "lab_check": "Our Hall coefficients missed their lab check, which was fixed beforehand for equal paths. In 15 nonmagnetic compounds at room temperature, two of them silicides and none an aluminide, the main method's differed from the measured ones by a median 59%, with one sign wrong, and 5 of 14 elements' signs were wrong too. For equal times the compounds' differed by 57%, with no sign wrong. With the phonons' own scattering they differed by 39%, with no sign wrong, in the 14 that gave a value. Most of the measurements are of films or were read off figures, and three doubtful ones were left out. Other studies of three of our worst misses, which we looked for only afterwards, differ from those used by up to tenfold and lie nearer to ours, so these figures may overstate our errors up to twofold.", "doubts": ["Some of these results are doubtful; see the notes after them."], "with_the_phonons'_scattering": "Its phonons weren't calculated, so its stability is unchecked too.", "Hall_coefficient_at_295_K_for_assumed_scattering_1e-10_m3_C": {"r²SCAN": {"equal_mean_free_paths": {"field along a": -12.8, "field along b": 0.567, "field along c": 1.03, "mean": -3.75}, "equal_relaxation_times": {"field along a": -7.12, "field along b": 3.52, "field along c": 2.7, "mean": -0.299}}, "PBEsol": {"equal_mean_free_paths": {"field along a": -11.7, "field along b": 0.079, "field along c": 1.08, "mean": -3.52}, "equal_relaxation_times": {"field along a": -6.25, "field along b": 3.67, "field along c": 2.86, "mean": 0.091}}, "LAK": {"equal_mean_free_paths": {"field along a": -11.5, "field along b": 2.41, "field along c": 1.07, "mean": -2.67}, "equal_relaxation_times": {"field along a": -6.69, "field along b": 3.83, "field along c": 2.75, "mean": -0.038}}, "HSE06": {"equal_mean_free_paths": {"field along a": -13.6, "field along b": 2.09, "field along c": 1.06, "mean": -3.48}, "equal_relaxation_times": {"field along a": -7.64, "field along b": 3.3, "field along c": 2.46, "mean": -0.629}}, "r²SCAN with spin–orbit coupling": {"equal_mean_free_paths": {"field along a": -12.8, "field along b": 0.567, "field along c": 1.03, "mean": -3.75}, "equal_relaxation_times": {"field along a": -7.12, "field along b": 3.52, "field along c": 2.7, "mean": -0.299}}}, "its_mean_for_equal_paths": {"sign": "All 5 methods with a value have it negative, though they share that assumption.", "range_across_methods_1e-10_m3_C": 1.08, "as_percent_of_their_mean_size": 31.0, "equal_times_give_the_opposite_sign_in": ["PBEsol"]}, "from_that_mean": {"r²SCAN": {"sign": "as of electrons", "Hall_density_1e22_per_cm3": 1.67, "Hall_density_per_atom": 0.222, "Hall_mobility_for_each_nm_of_path_cm2_V_s": 1.7}, "LAK": {"sign": "as of electrons", "Hall_density_1e22_per_cm3": 2.33, "Hall_density_per_atom": 0.311, "Hall_mobility_for_each_nm_of_path_cm2_V_s": 1.18}, "HSE06": {"sign": "as of electrons", "Hall_density_1e22_per_cm3": 1.79, "Hall_density_per_atom": 0.239, "Hall_mobility_for_each_nm_of_path_cm2_V_s": 1.53}, "r²SCAN with spin–orbit coupling": {"sign": "as of electrons", "Hall_density_1e22_per_cm3": 1.67, "Hall_density_per_atom": 0.222, "Hall_mobility_for_each_nm_of_path_cm2_V_s": 1.7}}, "by_band_in_r²SCAN_for_equal_paths": {"about": "The bands near the Fermi level, upwards in energy, but for those with next to no part. Two that a screw axis sticks together on a face of the zone count as one.", "bands": [{"percent_of_the_conductivity": 47.7, "part_of_the_mean_Hall_coefficient_1e-10_m3_C": 2.36}, {"percent_of_the_conductivity": 50.7, "part_of_the_mean_Hall_coefficient_1e-10_m3_C": -5.34}, {"percent_of_the_conductivity": 1.4, "part_of_the_mean_Hall_coefficient_1e-10_m3_C": -0.529}, {"percent_of_the_conductivity": 0.1, "part_of_the_mean_Hall_coefficient_1e-10_m3_C": -0.242}]}, "magnetoresistance": {"about": "The rise of the resistivity in a field, in % and to no finer than 0.001, for equal paths. It depends only on the field times the path. A mean is over fields and currents along x, y and z. These values have no lab check.", "transverse_mean": {"r²SCAN": {"100 T nm": 1.5, "1000 T nm": 52.0}, "PBEsol": {"100 T nm": 1.6, "1000 T nm": 52.0}, "LAK": {"100 T nm": 1.4, "1000 T nm": 49.0}, "HSE06": {"100 T nm": 1.4, "1000 T nm": 49.0}, "r²SCAN with spin–orbit coupling": {"100 T nm": 1.5, "1000 T nm": 51.0}}, "longitudinal_mean": {"r²SCAN": {"100 T nm": 0.84, "1000 T nm": 23.0}, "PBEsol": {"100 T nm": 0.94, "1000 T nm": 27.0}, "LAK": {"100 T nm": 0.65, "1000 T nm": 17.0}, "HSE06": {"100 T nm": 0.62, "1000 T nm": 16.0}, "r²SCAN with spin–orbit coupling": {"100 T nm": 0.82, "1000 T nm": 22.0}}, "in_r²SCAN_at_100_T_nm": {"field along x": {"current along x": 0.16, "current along y": 0.16, "current along z": 4.9}, "field along y": {"current along x": 0.24, "current along y": 0.17, "current along z": 2.2}, "field along z": {"current along x": 0.84, "current along y": 0.71, "current along z": 2.2}}}, "Fermi_surface": {"r²SCAN": {"rho_lambda_1e-16_ohm_m2": {"along a": 15.3, "along b": 15.3, "along c": 181.0, "mean": 22.0}, "mean_speed_1e5_m_s": 7.1, "ballistic_conductance_1e15_S_m2": {"(001)": 0.0752, "(100)": 0.431, "(010)": 0.412, "(110)": 0.413, "(101)": 0.422, "(011)": 0.387, "(111)": 0.406}}, "PBEsol": {"rho_lambda_1e-16_ohm_m2": {"along a": 15.0, "along b": 15.1, "along c": 172.0, "mean": 21.7}, "mean_speed_1e5_m_s": 6.64, "ballistic_conductance_1e15_S_m2": {"(001)": 0.0786, "(100)": 0.438, "(010)": 0.417, "(110)": 0.419, "(101)": 0.429, "(011)": 0.392, "(111)": 0.412}}, "LAK": {"rho_lambda_1e-16_ohm_m2": {"along a": 15.9, "along b": 15.9, "along c": 157.0, "mean": 22.7}, "mean_speed_1e5_m_s": 7.16, "ballistic_conductance_1e15_S_m2": {"(001)": 0.0811, "(100)": 0.415, "(010)": 0.395, "(110)": 0.396, "(101)": 0.406, "(011)": 0.372, "(111)": 0.39}}, "HSE06": {"rho_lambda_1e-16_ohm_m2": {"along a": 15.9, "along b": 15.7, "along c": 178.0, "mean": 22.7}, "mean_speed_1e5_m_s": 8.04, "ballistic_conductance_1e15_S_m2": {"(001)": 0.073, "(100)": 0.416, "(010)": 0.399, "(110)": 0.398, "(101)": 0.408, "(011)": 0.375, "(111)": 0.391}}, "r²SCAN with spin–orbit coupling": {"rho_lambda_1e-16_ohm_m2": {"along a": 15.3, "along b": 15.3, "along c": 181.0, "mean": 22.0}, "mean_speed_1e5_m_s": 7.08, "ballistic_conductance_1e15_S_m2": {"(001)": 0.0752, "(100)": 0.432, "(010)": 0.411, "(110)": 0.413, "(101)": 0.423, "(011)": 0.387, "(111)": 0.406}}}, "at_0_K": {"Hall_coefficient_1e-10_m3_C": {"r²SCAN": {"equal_mean_free_paths": {"field along a": -14.5, "field along b": -1.34, "field along c": 0.055, "mean": -5.25}, "equal_relaxation_times": {"field along a": -7.35, "field along b": 3.85, "field along c": 2.74, "mean": -0.254}}}, "largest_change_of_a_component_with_finer_meshes_and_sheets_in_r²SCAN": {"equal_mean_free_paths": {"1e-10_m3_C": 0.064, "percent_of_the_largest_component": 0.4}, "equal_relaxation_times": {"1e-10_m3_C": 0.024, "percent_of_the_largest_component": 0.3}}}, "copper_calculated_likewise": {"Hall_coefficient_at_295_K_1e-10_m3_C": {"with_the_phonons'_scattering": {"r²SCAN": -0.399, "PBEsol": -0.389, "RPBE": -0.477}, "equal_mean_free_paths": {"r²SCAN": -0.357, "PBEsol": -0.358, "LAK": -0.35, "HSE06": -0.375}, "equal_relaxation_times": {"r²SCAN": -0.452, "PBEsol": -0.453, "LAK": -0.444, "HSE06": -0.472}}, "transverse_magnetoresistance_at_100_T_nm_percent": {"r²SCAN": 0.027, "PBEsol": 0.027, "LAK": 0.027, "HSE06": 0.028}}, "structure_in_r²SCAN": {"conventional_cell": {"lengths_A": [4.9499, 8.5739, 22.6001], "angles_deg": [90.0, 90.0, 90.0]}, "primitive_vectors_A": [[0.0, 4.2869, 11.3], [2.4749, 0.0, 11.3], [2.4749, 4.2869, 0.0]], "fractional_sites": [["Rb", 0.75, 0.75, 0.75], ["Rb", 0.5, 0.5, 0.5], ["C", 0.2929, 0.9593, 0.5404], ["C", 0.9593, 0.2929, 0.2073], ["C", 0.5404, 0.2073, 0.2929], ["C", 0.2073, 0.5404, 0.9593], ["C", 0.9571, 0.2907, 0.7096], ["C", 0.2907, 0.9571, 0.0427], ["C", 0.7096, 0.0427, 0.9571], ["C", 0.0427, 0.7096, 0.2907], ["C", 0.7917, 0.4583, 0.0416], ["C", 0.4583, 0.7917, 0.7084], ["C", 0.0416, 0.7084, 0.7917], ["C", 0.7084, 0.0416, 0.4583], ["C", 0.4583, 0.7917, 0.2084], ["C", 0.7917, 0.4583, 0.5416], ["C", 0.2084, 0.5416, 0.4583], ["C", 0.5416, 0.2084, 0.7917]]}, "notes_on_the_results": {"doubts": ["In HSE06 the program warned of a possible lower state, with a gap or unpaired spins, though true metals can get that warning too. None was searched for.", "In r²SCAN its ρλ differs 12-fold between directions, so a polycrystal's Hall coefficient can lie far from this mean."]}, "run_times": ["r²SCAN relaxation of the crystal, with a search for lower electronic states, in our DFT code (18 atoms): 654 s on 32 vCPUs (Intel Xeon).", "r²SCAN Fermi sheets at 295 K, with their orbits in a magnetic field, in our DFT code (18 atoms): 486 s on 16 vCPUs (AMD EPYC).", "r²SCAN Fermi sheets at 0 K, with their orbits in a magnetic field, in our DFT code, 2 runs (18 atoms): 121 to 149 s each on 16 vCPUs (AMD EPYC, Intel Xeon).", "PBEsol Fermi sheets at 295 K, with their orbits in a magnetic field, in our DFT code (18 atoms): 282 s on 16 vCPUs (Intel Xeon).", "LAK Fermi sheets at 295 K, with their orbits in a magnetic field, in our DFT code (18 atoms): 172 s on 16 vCPUs (AMD EPYC).", "HSE06 Fermi sheets at 295 K, with their orbits in a magnetic field, in our DFT code (18 atoms): 1,146 s on 16 vCPUs (AMD EPYC 9755).", "r²SCAN with spin–orbit coupling Fermi sheets at 295 K, with their orbits in a magnetic field, in our DFT code, in which at least one calculation stopped for want of memory: 689 s on 16 vCPUs (AMD EPYC 9755).", "r²SCAN with spin–orbit coupling Fermi sheets at 295 K, with their orbits in a magnetic field, in our DFT code (18 atoms): 344 s on 16 vCPUs (Intel Xeon).", "r²SCAN Fermi sheets at 295 K, for the sum over their triangles, in our DFT code (18 atoms): 244 s on 16 vCPUs (AMD EPYC).", "PBEsol Fermi sheets at 295 K, for the sum over their triangles, in our DFT code (18 atoms): 426 s on 16 vCPUs (Intel Xeon).", "LAK Fermi sheets at 295 K, for the sum over their triangles, in our DFT code (18 atoms): 414 s on 16 vCPUs (Intel Xeon).", "HSE06 Fermi sheets at 295 K, for the sum over their triangles, in our DFT code (18 atoms): 1,611 s on 16 vCPUs (Intel Xeon).", "r²SCAN with spin–orbit coupling Fermi sheets at 295 K, for the sum over their triangles, in our DFT code (18 atoms): 1,533 s on 16 vCPUs (Intel Xeon 6975P-C).", "r²SCAN Fermi sheets at 0 K, for the sum over their triangles, in our DFT code (18 atoms): 87 s on 16 vCPUs (AMD EPYC)."]}